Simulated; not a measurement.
{"material": "amorphous Sn₆₅Ge₂₂Zn₁₃ oxide", "nominal_atomic_percent": {"Ge": 7.67, "O": 65.16, "Sn": 22.65, "Zn": 4.53}, "how_its_cells_were_made": "The learned potential PET-MAD-S 1.6 cooled 6 melts of about 101 atoms (starting temperature 3300 to 3600 K) at 73 to 80 K/ps, with its pressure corrected to DFT's, to 45% of their starting temperature, and then to 300 K in a few ps. VASP, in r²SCAN+rVV10 without spin, then relaxed each glass's atoms and volume at 0 K. Springs kept the hot anions from pairing. So fast a quench leaves more disorder than a real glass has, and the composition may really crystallise or unmix.", "cell": "Number 4 of 6. One cell's values scatter about the glass's.", "atoms_in_the_cell": {"Ge": 8, "O": 67, "Sn": 23, "Zn": 5}, "structure": {"method": "A learned potential's quench, last relaxed in r²SCAN+rVV10 by our DFT code.", "cubic_cell_side_angstrom": 11.12, "positions_angstrom": {"Ge": [[10.81, 5.85, 10.55], [6.82, 0.13, 3.89], [5.51, 6.25, 9.26], [9.46, 9.93, 0.43], [7.89, 6.85, 0.17], [6.57, 9.08, 10.17], [7.07, 3.09, 4.5], [4.69, 10.86, 1.28]], "O": [[9.37, 7.97, 0.49], [10.7, 1.95, 9.33], [4.97, 1.39, 8.98], [5.16, 4.41, 8.86], [2.73, 2.46, 9.32], [1.58, 1.39, 7.28], [0.87, 6.86, 5.98], [0.36, 4.2, 10.26], [7.63, 3.59, 2.98], [5.39, 8.1, 9.2], [2.57, 2.01, 3.71], [1.72, 9.81, 5.47], [7.01, 10.04, 5.06], [6.75, 6.15, 7.87], [10.37, 4.53, 4.1], [9.58, 0.7, 6.8], [0.67, 7.61, 2.9], [6.61, 5.68, 10.7], [4.23, 1.42, 0.97], [7.74, 2.88, 6.14], [9.35, 9.64, 2.28], [9.1, 5.73, 6.71], [1.87, 10.83, 9.93], [10.6, 2.63, 2.38], [6.55, 8.09, 0.58], [9.05, 5.69, 10.21], [0.37, 9.31, 0.35], [10.77, 5.68, 1.35], [8.38, 6.12, 1.86], [7.74, 10.39, 0.04], [9.65, 7.53, 4.41], [11.07, 9.89, 7.65], [5.3, 10.43, 10.78], [9.83, 9.89, 9.77], [4.34, 3.56, 6.48], [8.31, 1.1, 8.96], [3.96, 6.52, 7.81], [10.81, 7.09, 9.13], [1.39, 6.55, 11.0], [4.53, 3.7, 3.2], [3.65, 6.27, 5.01], [6.29, 4.63, 5.09], [6.42, 2.51, 10.86], [11.03, 1.49, 4.75], [5.95, 1.67, 4.46], [3.25, 9.93, 1.45], [9.09, 3.41, 0.49], [10.67, 3.61, 7.2], [5.85, 10.67, 2.55], [1.88, 4.94, 8.13], [6.06, 6.75, 2.74], [10.13, 0.49, 0.87], [1.72, 4.25, 2.53], [1.48, 4.2, 5.54], [7.9, 7.87, 9.69], [8.31, 0.98, 3.5], [8.7, 8.61, 7.13], [0.86, 10.82, 2.79], [6.89, 10.18, 8.72], [3.48, 6.51, 2.22], [7.81, 3.72, 8.49], [3.59, 4.02, 0.4], [10.25, 10.05, 4.86], [4.16, 6.32, 10.5], [3.81, 10.41, 7.34], [1.53, 1.79, 0.8], [2.26, 8.28, 8.86]], "Sn": [[9.32, 4.29, 2.29], [6.66, 0.73, 9.96], [10.15, 0.28, 3.16], [8.79, 6.9, 8.23], [10.82, 5.28, 5.91], [9.75, 7.6, 2.42], [0.42, 0.08, 6.16], [1.02, 3.09, 8.53], [8.9, 10.37, 8.08], [10.76, 2.33, 0.23], [1.64, 6.14, 1.88], [2.56, 6.42, 9.37], [4.87, 5.61, 3.65], [0.82, 3.05, 3.94], [4.55, 2.99, 10.19], [3.07, 0.59, 8.53], [1.54, 10.84, 0.95], [3.08, 5.17, 6.47], [3.14, 2.86, 1.91], [9.11, 2.43, 7.71], [0.5, 8.45, 4.8], [0.6, 9.2, 9.41], [6.37, 4.26, 7.14]], "Zn": [[8.51, 8.94, 5.19], [4.03, 8.68, 7.91], [5.01, 6.99, 1.11], [7.67, 3.98, 10.42], [4.11, 2.54, 4.8]]}}, "density": {"method": "The volume that VASP's r²SCAN+rVV10 gave after the learned potential's quench.", "known_error": "It was 4% from the measured density (root mean square) in 45 oxide glasses and dense films.", "g_per_cm3": 5.69}, "thermal_conductivity": {"method": "Calculated by the harmonic theory of Allen and Feldman, in r²SCAN+rVV10 without spin, by our plane-wave PAW DFT code. That relaxed the cell's atoms again at its volume, to 0.003 eV/Å, and found its force constants by perturbation theory, at 500 eV and Γ. They were interpolated to 4×4×4 wavevectors, with the long-ranged forces of the Born charges. A mode's diffusivity sums its couplings to the others by the heat flux, and we gave that sum's delta function a Gaussian's standard deviation of 1.1 meV, which is four spacings of the lower half of the modes. The modes have Bose–Einstein statistics, and the structure is frozen at every temperature. Anharmonicity, the long free paths of sound waves, any electrons' heat and a film's interfaces are left out.", "known_error": "It usually reads low, and it failed its check on films. For about 55 bulk oxide glasses at room temperature, it gave a median 0.8 of the measured value, and 0.65 to 1.1 for eight in ten. About a quarter of those were measured as diffusivities, which we multiplied by our own heat capacities. For 19 oxide and nitride films the median was 0.8 too, but that range was 0.5 to 1.6, and it predicted the changes between one laboratory's films no better than assuming none. In–Zn and In–Ga–Zn oxides read 0.45 to 0.75, and no oxide of Hf or Zr could be checked. Other temperatures are nearly unchecked, and the cold values can be much lower still, as Si₃N₄'s was at 100 K.", "at_300_k_w_per_m_k": 0.65, "along_x_y_and_z_at_300_k_w_per_m_k": [0.687, 0.629, 0.633], "by_temperature_w_per_m_k": {"100 K": 0.355, "150 K": 0.469, "200 K": 0.55, "250 K": 0.608, "300 K": 0.65, "400 K": 0.701, "500 K": 0.73, "600 K": 0.747}}, "dielectric_response": {"method": "Perturbation theory in r²SCAN+rVV10 by our DFT code, on a shifted 2×2×2 mesh, with the ions' part from the harmonic modes at Γ. One soft mode can dominate that part in a cell.", "known_error": "These weren't themselves checked against measurements. In 356 oxide cells both constants were a median 2% above those of a method in VASP, whose static constant erred by about 25% against measured oxides. That one was 1.6 to 1.8 times too high for five of nine films with much La or Zr, and only 0.4 to 0.6 of the four highest measured constants, those of Nb₂O₅, SrTa₂O₆, LaLuO₃ and a bismuth borate.", "electronic_dielectric_constant": 3.86, "static_dielectric_constant": 11.5, "mean_born_charges_e": {"Ge": 3.75, "O": -1.96, "Sn": 3.93, "Zn": 2.16}}, "run_times": ["r²SCAN+rVV10 relaxation, perturbation theory with a field and Allen–Feldman sums in our DFT code (103 atoms): 786 s on 16 vCPUs (AMD EPYC)."]}